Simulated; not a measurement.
{"formula": "Ag2RuO2F4", "space_group": "C2/m", "property": "band gap", "method": {"name": "HSE06, without phonons or spin–orbit coupling, but for the values that name the coupling", "program": "dft"}, "notes": ["HSE06's band edges were sought on its k-mesh, at points where the ground state's bands lie at or near their edges, and where its own levels pointed to a narrower gap. So a place that symmetry doesn't fix is usually taken from those bands, and is only rough.", "Coordinates of k are in the reciprocal axes of the conventional cell."], "values": {"band_gap_eV": 1.97, "gap_type": "indirect", "valence_top_at": "near k = (0.34, 0.41, −0.27)", "conduction_bottom_at": "Γ", "least_direct_gap_eV": 2.07, "least_direct_gap_at": "near k = (0.13, 0.36, −0.23)", "band_gap_with_spin_orbit_eV": 1.96}, "structure": {"cell": {"a": 9.376, "b": 5.679, "c": 5.344, "beta": 120.64}, "sites": [["Ag", "4i", 0.2743, 0, 0.7592], ["Ru", "2a", 0, 0, 0], ["O", "4i", 0.1954, 0, 0.3129], ["F", "8j", 0.0737, 0.2443, 0.8294]], "relaxed_in": "r²SCAN+rVV10", "starting_structure": "a calculated one from the Alexandria database"}, "ground_state": {"method": "r²SCAN+rVV10", "program": "dft", "energy_above_hull_meV_per_atom": 48, "band_gap_eV": 0.9, "magnetic_order": "none"}, "notes_on_the_results": {"notes": ["The gap with spin–orbit coupling is HSE06's, less the 0.01 eV that the coupling takes from the gap in r²SCAN on this structure."], "on_the_method": {"known_error": "In our tests on 13 compounds of Ru, Rh or Os without moments, to which it gave under 2.3 eV, HSE06's gap was always wider than the measured one, by 0.35 eV on average."}}, "run_times": {"this_property": ["HSE06 single point with band energies (9 atoms, 5×5×5 k-mesh, bands at 7 k-points): 29 s on 16 vCPUs (AMD EPYC).", "r²SCAN single point, 2 runs (9 atoms): 8 s (75 k-points) and 23 s (336 k-points) on 4 vCPUs (AMD EPYC).", "r²SCAN single point with band energies (9 atoms, 180 k-points, bands at 283 k-points): 13 s on 16 vCPUs (AMD EPYC).", "r²SCAN single point with band energies, 2 runs (9 atoms, 180 k-points): 14 s (bands at 34 k-points) and 16 s (bands at 39 k-points) on 4 vCPUs (AMD EPYC).", "r²SCAN+SOC single point with band energies (9 atoms, 5×5×5 k-mesh, with a search for the band edges over many further k-points): 9 s on 16 vCPUs (AMD EPYC).", "Together these used 18 vCPU-minutes.", "Of these, the runs added for a study of the band edges with spin–orbit coupling (methods run: r²SCAN, r²SCAN+SOC) used 9.9 vCPU-minutes.", "A calculation may also rest on runs that weren't added for it."]}}